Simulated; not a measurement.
{"formula": "Pd2AsTe", "space_group": "P-6m2", "property": "Bader charges", "method": {"name": "r²SCAN, with Bader's analysis of the density", "program": "our DFT code", "known_error": "In our tests on over 100 crystals, our DFT code's and VASP's mean charges of an element differed by 0.01 e in the median, and by about 0.3 e at most, in perchlorates, where our DFT code's match a calculation with all the electrons."}, "notes": ["A Bader charge is not an oxidation state: in a salt it's usually smaller, and in an alloy it also counts how the atoms share the space.", "Our own script averages the atoms' charges, and gives any maximum of the density on a bond between two like atoms of a non-metal or metalloid to those atoms.", "Electrons between the atoms, as in an electride, count as an atom's unless the density has a maximum there.", "The values leave out spin–orbit coupling."], "values": {"mean_charges_e": {"Pd": -0.09, "As": 0.07, "Te": 0.12}, "mean_basin_volumes_Å3": {"Pd": 17.3, "As": 19.7, "Te": 24.4}}, "structure": {"cell": {"a": 3.98, "c": 5.732}, "sites": [["Pd", "2g", 0, 0, 0.2351], ["As", "1c", "1/3", "2/3", 0], ["Te", "1f", "2/3", "1/3", 0.5]], "relaxed_in": "r²SCAN", "starting_structure": "a guess, made by putting other elements into another crystal's structure, and relaxing or resizing it with learned potentials"}, "ground_state": {"method": "r²SCAN", "program": "our DFT code", "energy_above_hull_meV_per_atom": 85, "magnetic_order": "none"}, "notes_on_the_results": {"notes": ["The remaining notes are on the crystal's structure and ground state.", "Another structure of this formula, one from Alexandria in space group P2_1/c, lies 38 meV per atom below the crystal."]}, "run_times": {"this_property": ["Our DFT code, r²SCAN single point with Bader charges (4 atoms, 3,468 k-points): 53 s on 4 vCPUs (Intel Xeon)."]}}